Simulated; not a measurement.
{"formula": "AuIn2", "space_group": "Fm-3m", "property": "relaxed structure and ground state", "method": {"name": "AM05", "program": "VASP 6.6.1", "in_general": "The crystal is relaxed with density functional theory in VASP, a plane-wave PAW code, using AM05, a GGA functional, with spin. DFT starts from a learned potential's guess (PET-MAD or PET-OMat) where that lies near the starting structure, and from the starting structure too where the guess goes far. A few collinear magnetic orders are tried wherever a moment survives, and the relaxation keeps the starting symmetry unless such an order lowers it. All this is at 0 K, for perfectly ordered crystals, without zero-point energy, spin–orbit coupling, a Hubbard U or long-range dispersion forces. VASP gives the energies, forces and stresses, and our own optimiser moves the atoms and the cell, with the stress corrected for the finite cutoff."}, "structure": {"cell": {"a": 6.54}, "sites": [["Au", "4a", 0, 0, 0], ["In", "8c", 0.25, 0.25, 0.25]], "relaxed_in": "AM05", "starting_structure": "a measured one from the Crystallography Open Database", "before_relaxation": {"space_group": "Fm-3m", "cell": {"a": 6.502}, "sites": [["Au", "4a", 0, 0, 0], ["In", "8c", 0.25, 0.25, 0.25]]}}, "values": {"volume_Å3_per_atom": 23.31, "density_g_per_cm3": 10.13, "formation_energy_eV_per_atom": -0.239, "band_gap_eV": 0.0, "magnetic_order": "none"}, "measured": ["Measured at an unlisted temperature: a = 6.502 Å (Wyckoff, Crystal Structures, volume 1, 1963; COD 9009001). The relaxed volume is 1.8% larger."], "notes_on_the_results": {"notes": ["Relaxed AuIn₂: space group Fm-3m, 3 atoms in the primitive cell, 23.31 Å³ per atom, 10.13 g/cm³", "Neighbours: Au has 8 In at 2.83 Å [cube]. In has 4 Au at 2.83 Å and 6 In at 3.27 Å.", "Formation energy: −0.239 eV per atom, from fcc Au (space group Fm-3m) and tetragonal In (space group I4/mmm).", "Magnetism: no moments. No lower state came from starting with parallel spins.", "Band gap (AM05): none, so it is a metal. The density of states at the Fermi level, averaged over about 0.1 eV, is 0.35 per eV per atom."]}, "run_times": {"this_calculation": ["VASP, AM05 single point, 3 runs (3 atoms, light settings): from 16 s (4×4×4 k-mesh, spin-polarised) to 23 s (7×7×7 k-mesh, spin-polarised) on 16 vCPUs, summing to 59 s.", "The learned potential PET-OMat, finite-difference Hessian to precondition DFT's relaxation, 2 runs (3 atoms): 11 to 12 s each on 4 vCPUs (Intel Xeon).", "VASP, AM05 relaxation, 2 runs (3 atoms, 3 steps): 43 s (7×7×7 k-mesh) and 48 s (12×12×12 k-mesh) on 16 vCPUs (Intel Xeon).", "VASP, AM05 single point with band energies (3 atoms, 9×9×9 k-mesh, bands at 72 k-points): 27 s on 16 vCPUs (AMD EPYC).", "Together these used 49 vCPU-minutes."]}}